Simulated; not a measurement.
{"series": "Capture at the (+1/0) level of Nb on a cation's site, in several hosts", "what_changes": "the host", "about": "These values are gathered from the members' own records, and the series may have further members that aren't given here. A pair of members is compared in the methods that have both. The methods disagree on it if two put it in opposite orders, each by more than any stated margin, and it's otherwise too close to tell if one is within that margin. Signs are counted likewise. A percentage is null where the mean size is within the margin. Agreement between methods doesn't show that they're right.", "quantities": [{"quantity": "the level above the valence band, in eV", "methods_and_checks": ["DFT, in supercells of 120 to 224 sites, with the screened hybrid HSE06, r²SCAN with 1/ε∞ of exact exchange (DD-r²SCAN), the middle-range hybrid HISS and plain r²SCAN. Each has its own band edges and its own curves, along the line between the two charges' minima. A small v is a vacancy. HSE06's levels passed their lab check, missing 55 measured ones, mostly in Si, Ge and GaN, by 0.13 eV on average (10% of the gap), while HISS's and r²SCAN's failed it. HSE06's differences within a host missed by 0.14 eV, nearly their own mean size, its only three in oxides were about 0.4 eV too shallow, and no gate oxide or silicon nitride was checked."], "members": [{"member": "Nb_Ga in In₀.₅Ga₀.₅As, with In and Ga in alternate (001) planes (the real alloy is mostly random)", "HSE06": 0.39, "DD-r²SCAN": 0.39, "r²SCAN": 0.29}, {"member": "Nb_Ga in zinc-blende GaAs", "DD-r²SCAN": 0.25, "r²SCAN": 0.13}, {"member": "Nb_In in zinc-blende InP", "DD-r²SCAN": 0.63, "HISS": 0.63}, {"member": "Nb_Ga in zinc-blende GaP", "HSE06": 0.52, "HISS": 0.57, "r²SCAN": 0.31}, {"member": "Nb_Ga in wurtzite GaN", "note": "It's outside the gap in r²SCAN.", "HSE06": 3.04, "DD-r²SCAN": 3.18, "HISS": 3.29, "r²SCAN": 2.51}, {"member": "Nb_Ge in rutile GeO₂", "HSE06": 2.88, "DD-r²SCAN": 3.38, "HISS": 3.34, "r²SCAN": 2.11}, {"member": "Nb_Zr in monoclinic ZrO₂", "HSE06": 3.82, "DD-r²SCAN": 4.13, "HISS": 4.19, "r²SCAN": 3.22}, {"member": "Nb_Hf in monoclinic HfO₂", "HSE06": 3.76, "DD-r²SCAN": 4.12, "HISS": 4.12, "r²SCAN": 3.14}, {"member": "Nb_Si in β-Si₃N₄", "HSE06": 2.55, "DD-r²SCAN": 3.0, "HISS": 2.87, "r²SCAN": 2.05}, {"member": "Nb_Mg in rock-salt MgO", "note": "Its own record has further notes.", "HSE06": 4.66, "DD-r²SCAN": 5.68, "HISS": 5.31, "r²SCAN": 3.87}, {"member": "Nb_Si in α-quartz SiO₂", "note": "Its own record has further notes.", "HSE06": 4.74, "DD-r²SCAN": 6.17, "HISS": 5.24, "r²SCAN": 3.95}, {"member": "Nb_Al in α-Al₂O₃", "HSE06": 4.73, "DD-r²SCAN": 5.61, "HISS": 5.25, "r²SCAN": 3.99}]}, {"quantity": "the mean of the two charges' relaxation energies, in eV", "methods_and_checks": ["DFT, in supercells of 120 to 224 sites, with the screened hybrid HSE06, r²SCAN with 1/ε∞ of exact exchange (DD-r²SCAN), the middle-range hybrid HISS and plain r²SCAN. Each has its own band edges and its own curves, along the line between the two charges' minima. A small v is a vacancy. These missed their lab check: 20 in HSE06, mostly in GaN, were too large by 0.17 eV on average (53% of their mean), as an offset and not a factor, though changes within a host were good to 28%."], "members": [{"member": "Nb_Ga in In₀.₅Ga₀.₅As, with In and Ga in alternate (001) planes (the real alloy is mostly random)", "HISS": 0.14}, {"member": "Nb_Ga in zinc-blende GaAs"}, {"member": "Nb_In in zinc-blende InP", "HSE06": 0.14, "DD-r²SCAN": 0.14}, {"member": "Nb_Ga in zinc-blende GaP", "HISS": 0.14}, {"member": "Nb_Ga in wurtzite GaN", "note": "r²SCAN's rests on an extended curve.", "HISS": 0.7, "r²SCAN": 0.54}, {"member": "Nb_Ge in rutile GeO₂", "HSE06": 0.81, "DD-r²SCAN": 0.87, "HISS": 0.9, "r²SCAN": 0.74}, {"member": "Nb_Zr in monoclinic ZrO₂", "HSE06": 0.9, "DD-r²SCAN": 0.93, "r²SCAN": 0.77}, {"member": "Nb_Hf in monoclinic HfO₂", "HSE06": 0.92}, {"member": "Nb_Si in β-Si₃N₄", "HSE06": 0.71, "DD-r²SCAN": 0.75, "HISS": 0.77, "r²SCAN": 0.68}, {"member": "Nb_Mg in rock-salt MgO", "note": "Its own record has further notes.", "HSE06": 1.24, "DD-r²SCAN": 1.31, "HISS": 1.31, "r²SCAN": 1.21}, {"member": "Nb_Si in α-quartz SiO₂", "note": "Its own record has further notes.", "HSE06": 1.45, "HISS": 1.5}, {"member": "Nb_Al in α-Al₂O₃", "HSE06": 1.18, "DD-r²SCAN": 1.25, "HISS": 1.24, "r²SCAN": 1.15}]}, {"quantity": "the classical barrier to capturing an electron, in eV, where the level is in the gap and the curves give one under 2.5", "methods_and_checks": ["DFT, in supercells of 120 to 224 sites, with the screened hybrid HSE06, r²SCAN with 1/ε∞ of exact exchange (DD-r²SCAN), the middle-range hybrid HISS and plain r²SCAN. Each has its own band edges and its own curves, along the line between the two charges' minima. A small v is a vacancy. These missed their lab check: half of 16 in HSE06 were 0.12 to 2.3 eV where the measured activation energy is under 0.09, so a high one doesn't show that the real capture is slow."], "members": [{"member": "Nb_Ga in In₀.₅Ga₀.₅As, with In and Ga in alternate (001) planes (the real alloy is mostly random)", "HSE06": 0.03, "DD-r²SCAN": 0.05, "r²SCAN": 0.02}, {"member": "Nb_Ga in zinc-blende GaAs"}, {"member": "Nb_In in zinc-blende InP"}, {"member": "Nb_Ga in zinc-blende GaP", "note": "HSE06's is over 2.5."}, {"member": "Nb_Ga in wurtzite GaN", "HSE06": 0.08, "DD-r²SCAN": 0.01, "HISS": 0.0}, {"member": "Nb_Ge in rutile GeO₂", "HSE06": 0.0, "r²SCAN": 0.04}, {"member": "Nb_Zr in monoclinic ZrO₂", "note": "DD-r²SCAN's and r²SCAN's rest on an extended curve.", "r²SCAN": 0.01}, {"member": "Nb_Hf in monoclinic HfO₂", "note": "HSE06's and r²SCAN's rest on an extended curve."}, {"member": "Nb_Si in β-Si₃N₄", "note": "HSE06's is over 2.5."}, {"member": "Nb_Mg in rock-salt MgO", "note": "Its own record has further notes.", "HSE06": 0.08, "r²SCAN": 0.07}, {"member": "Nb_Si in α-quartz SiO₂", "note": "Its own record has further notes. HSE06's, DD-r²SCAN's, HISS's and r²SCAN's rest on an extended curve."}, {"member": "Nb_Al in α-Al₂O₃"}]}, {"quantity": "the classical barrier to capturing a hole, in eV, where the level is in the gap and the curves give one under 2.5", "methods_and_checks": ["DFT, in supercells of 120 to 224 sites, with the screened hybrid HSE06, r²SCAN with 1/ε∞ of exact exchange (DD-r²SCAN), the middle-range hybrid HISS and plain r²SCAN. Each has its own band edges and its own curves, along the line between the two charges' minima. A small v is a vacancy. These missed their lab check: half of 16 in HSE06 were 0.12 to 2.3 eV where the measured activation energy is under 0.09, so a high one doesn't show that the real capture is slow."], "members": [{"member": "Nb_Ga in In₀.₅Ga₀.₅As, with In and Ga in alternate (001) planes (the real alloy is mostly random)", "HISS": 0.07}, {"member": "Nb_Ga in zinc-blende GaAs", "HSE06": 0.06, "DD-r²SCAN": 0.05, "HISS": 0.04, "r²SCAN": 0.0}, {"member": "Nb_In in zinc-blende InP", "note": "HSE06's, DD-r²SCAN's, HISS's and r²SCAN's rest on an extended curve."}, {"member": "Nb_Ga in zinc-blende GaP", "note": "HSE06's and HISS's rest on an extended curve."}, {"member": "Nb_Ga in wurtzite GaN", "note": "HSE06's, DD-r²SCAN's and HISS's rest on an extended curve."}, {"member": "Nb_Ge in rutile GeO₂"}, {"member": "Nb_Zr in monoclinic ZrO₂", "note": "HSE06's is over 2.5."}, {"member": "Nb_Hf in monoclinic HfO₂"}, {"member": "Nb_Si in β-Si₃N₄"}, {"member": "Nb_Mg in rock-salt MgO", "note": "Its own record has further notes. HSE06's and r²SCAN's rest on an extended curve."}, {"member": "Nb_Si in α-quartz SiO₂", "note": "Its own record has further notes."}, {"member": "Nb_Al in α-Al₂O₃", "note": "HSE06's is over 2.5. r²SCAN's rests on an extended curve."}]}]}